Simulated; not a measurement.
{"formula": "KClO3", "space_group": "P2_1/m", "property": "Bader charges", "method": {"name": "r²SCAN, with Bader's analysis of the density", "program": "our DFT code", "known_error": "In our tests on over 100 crystals, our DFT code's and VASP's mean charges of an element differed by 0.01 e in the median, and by about 0.3 e at most, in perchlorates, where our DFT code's match a calculation with all the electrons."}, "notes": ["A Bader charge is not an oxidation state: in a salt it's usually smaller, and in an alloy it also counts how the atoms share the space.", "Our own script averages the atoms' charges, and gives any maximum of the density on a bond between two like atoms of a non-metal or metalloid to those atoms.", "The remaining notes are on the crystal's structure and ground state.", "The gap in r²SCAN is typically 20 to 30% too narrow, by our tests."], "values": {"mean_charges_e": {"K": 0.9, "Cl": 2.17, "O": -1.02}, "mean_basin_volumes_Å3": {"K": 19.8, "Cl": 12.3, "O": 17.3}}, "structure": {"cell": {"a": 4.657, "b": 5.57, "c": 6.904, "beta": 107.95}, "sites": [["K", "2e", 0.1481, 0.25, 0.2896], ["Cl", "2e", 0.4469, 0.25, 0.8259], ["O", "2e", 0.7829, 0.25, 0.8808], ["O", "4f", 0.3385, 0.0351, 0.6949]], "relaxed_in": "r²SCAN", "starting_structure": "a measured one from the Crystallography Open Database"}, "ground_state": {"method": "r²SCAN", "program": "our DFT code", "energy_above_hull_meV_per_atom": 105, "magnetic_order": "none"}, "run_times": {"this_property": ["Our DFT code, r²SCAN single point with Bader charges (10 atoms, 216 k-points): 13 s on 4 vCPUs (AMD EPYC)."]}}